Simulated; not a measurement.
{"formula": "CaMg3Cu2", "space_group": "P6/mmm", "property": "Bader charges", "method": {"name": "r²SCAN, with Bader's analysis of the density", "program": "our DFT code", "known_error": "In our tests on over 100 crystals, our DFT code's and VASP's mean charges of an element differed by 0.01 e in the median, and by about 0.3 e at most, in perchlorates, where our DFT code's match a calculation with all the electrons."}, "notes": ["Sites are numbered by element in the order of the structure's list, and are given only where an element's atoms differ by 0.05 e or more.", "A Bader charge is not an oxidation state: in a salt it's usually smaller, and in an alloy it also counts how the atoms share the space.", "Our own script averages the atoms' charges, and gives any maximum of the density on a bond between two like atoms of a non-metal or metalloid to those atoms.", "Electrons between the atoms, as in an electride, count as an atom's unless the density has a maximum there."], "values": {"mean_charges_e": {"Ca": 1.37, "Mg": 1.21, "Cu": -2.51}, "charges_of_unlike_sites_e": {"Mg1": 1.17, "Mg2": 1.24}, "mean_basin_volumes_Å3": {"Ca": 16.0, "Mg": 10.1, "Cu": 38.7}}, "structure": {"cell": {"a": 9.839, "c": 4.425}, "sites": [["Ca", "1a", 0, 0, 0], ["Ca", "2d", "1/3", "2/3", 0.5], ["Mg", "3f", 0.5, 0, 0], ["Mg", "6k", 0.2977, 0, 0.5], ["Cu", "6l", 0.1794, 0.3588, 0]], "relaxed_in": "r²SCAN", "starting_structure": "a calculated one from the Alexandria database"}, "ground_state": {"method": "r²SCAN", "program": "our DFT code", "energy_above_hull_meV_per_atom": 59, "magnetic_order": "none"}, "run_times": {"this_property": ["Our DFT code, r²SCAN single point with Bader charges (18 atoms, 275 k-points): 49 s on 4 vCPUs (Intel Xeon)."]}}